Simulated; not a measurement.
{"formula": "Mg14AgAl", "space_group": "P4/mmm", "property": "optical response and colour of a metal", "method": {"name": "r²SCAN", "program": "dft", "known_error": "In our tests on 21 metals, its reflectance near 633 nm missed the measured one by 4 percentage points in the median, but by 19 to 28 in copper, TiN and AuAl₂, and in an earlier test by 38 in VN."}, "notes": ["The spectrum is that of independent particles, without local fields or spin–orbit coupling. The free electrons' damping isn't calculated, but taken as 0.1 eV. The transitions between bands are smeared by 0.1 eV, and their lifetimes, which would smooth peaks and dips, are left out.", "A reflectance is a flat surface's at normal incidence, and the colour is that of its mirror reflection in daylight. They and ε are means over polarisations. The film is free-standing and has that mean ε, and the sunlight is AM1.5G. The sphere is far smaller than the wavelength, and a value for a range is a mean over photon energy.", "The lowest plasmon is taken as the first energy at which ε₁ rises through zero with an ε₂ under 2, or under 5 if that zero is sharp. The strongest peak of energy loss can lie far higher. Over 8 eV ε₁ often grazes zero, so the plasmon can be many eV wide, and another zero could have counted. Its energy hasn't been tested against measurement."], "values": {"unscreened_plasma_energy_of_free_electrons_eV": 6.63, "least_unscreened_plasma_energy_over_polarisations_eV": 6.46, "polarisation_of_plasmon_and_onset": "none, as they are those of the mean ε", "lowest_plasmon_eV": 11.09, "interband_onset_eV": null, "reflectance_percent": {"450 nm": 90, "550 nm": 90, "633 nm": 90, "650 nm": 90}, "permittivity_at_633_nm": {"ε1": -31, "ε2": 10}, "interband_ε2": {"0.5 eV": 150, "0.75 eV": 88, "1 eV": 47, "1.25 eV": 32, "1.5 eV": 25, "2 eV": 9.0, "3 eV": 2.8, "5 eV": 0.62}, "plasmonic_quality_−ε1/ε2_at_633_nm": 3.1, "colour_CIELAB": {"L*": 96, "a*": 0, "b*": 0, "C*": 0}, "sunlight_absorbed_by_an_opaque_piece_percent": 11, "daylight_through_a_10_nm_film_percent": 23, "width_of_hyperbolic_range_eV": 0.0, "absorption_of_a_small_sphere_in_water_um2_per_um3": {"400 to 700 nm": 5.1, "700 to 1350 nm": 1.2}, "mean_interband_ε2_from_800_to_2500_nm": 60}, "structure": {"cell": {"a": 6.331, "c": 8.563}, "sites": [["Mg", "1a", 0, 0, 0], ["Mg", "1c", 0.5, 0.5, 0], ["Mg", "2e", 0, 0.5, 0.5], ["Mg", "2f", 0, 0.5, 0], ["Mg", "8r", 0.2486, 0.2486, 0.2639], ["Ag", "1b", 0, 0, 0.5], ["Al", "1d", 0.5, 0.5, 0.5]], "relaxed_in": "r²SCAN", "starting_structure": "a calculated one from the Alexandria database"}, "ground_state": {"method": "r²SCAN", "program": "dft", "energy_above_hull_meV_per_atom": 36, "magnetic_order": "none"}, "notes_on_the_results": {"notes": ["The free electrons' plasma energy is 6.63 eV (6.5 across c and 6.9 along c). With the transitions between bands, the lowest plasmon lies at 11.09 eV, where the mean ε₁ rises through zero and ε₂, with the free electrons' part, is 0.17.", "The mean ε₂ of the transitions between bands is already over 1 at 0.3 eV, the lowest energy that is looked at, so no onset is given. But it falls under 1 higher up. Counting only energies below 5 eV, it stays there longest from 4.16 eV, and that stretch lasts up to 20 eV, as far as is looked. A clear window, in which it stays under 1 just above the plasmon, is looked for only where the plasmon lies under 5 eV.", "At 633 nm, depending on the polarisation, it reflects 89% across c and 92% along c, a contrast of 2 points by the unrounded values.", "The absorption of a small sphere of it in water has no strong, clear peak between 0.5 and 5 eV, but rises to 588 μm² per μm³ by 5 eV. The sphere's plasmon needs ε₁ near −3.5 and a small ε₂."]}, "run_times": {"this_property": ["r²SCAN single point with independent-particle optics (16 atoms, 245 k-points, 181 bands, k·p interpolation between the k-points): 2.6 min on 4 vCPUs (AMD EPYC)."]}}